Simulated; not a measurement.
{"formula": "CoN2Se2", "space_group": "C2/m", "property": "Bader charges", "method": {"name": "r²SCAN+rVV10, with Bader's analysis of the density", "program": "our DFT code", "known_error": "In our tests on over 100 crystals, our DFT code's and VASP's mean charges of an element differed by 0.01 e in the median, and by about 0.3 e at most, in perchlorates, where our DFT code's match a calculation with all the electrons."}, "notes": ["A Bader charge is not an oxidation state: in a salt it's usually smaller, and in an alloy it also counts how the atoms share the space.", "Our own script averages the atoms' charges, and gives any maximum of the density on a bond between two like atoms of a non-metal or metalloid to those atoms.", "Electrons between the atoms, as in an electride, count as an atom's unless the density has a maximum there."], "structure": {"cell": {"a": 5.767, "b": 3.32, "c": 9.955, "beta": 93.82}, "sites": [["Co", "2a", 0, 0, 0], ["N", "4i", 0.0298, 0, 0.4489], ["Se", "4i", 0.3171, 0, 0.862]], "relaxed_in": "r²SCAN+rVV10", "starting_structure": "a calculated one from the Alexandria database"}, "values": {"mean_charges_e": {"Co": 0.55, "N": -0.01, "Se": -0.26}, "mean_basin_volumes_Å3": {"Co": 9.9, "N": 17.1, "Se": 25.5}}, "ground_state": {"method": "r²SCAN+rVV10", "program": "our DFT code", "energy_above_hull_meV_per_atom": 89, "magnetic_order": "none"}, "run_times": {"this_property": ["Our DFT code, r²SCAN+rVV10 single point with Bader charges (5 atoms, 1,125 k-points): 10 s on 16 vCPUs (AMD EPYC)."]}}